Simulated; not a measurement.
{"formula": "SnO", "space_group": "Pca2_1", "property": "second-order optical susceptibility", "method": {"name": "r²SCAN perturbation theory to third order, for the electrons at low frequency with the ions held, on the structure from r²SCAN+rVV10", "program": "The DFT code, with our own scripts for the figures over directions", "known_error": "In our tests on 17 crystals with gaps over 1.5 eV in r²SCAN, a main entry was typically 15% from the one measured with infrared light and at worst 3 times it, in NaNO₂, and small entries were far rougher."}, "notes": ["The response has local fields but no excitons, and keeps r²SCAN's own gap, which is about 2.0 eV on its k-mesh, though a mesh can miss the band edges.", "d is half of χ⁽²⁾, in Voigt's notation with x, y and z along a, b and c. Symmetry, and Kleinman's at low frequency, gives the entries that aren't listed, and all change sign in the inverted crystal.", "A powder's d is Kurtz and Perry's root mean square over orientations, which ignores phase matching. The largest d is a size, without its sign.", "Where a cation has a lone pair, as Pb, Bi and Sn can, r²SCAN can greatly overstate the polar distortion, as it did in PbTiO₃ and Sn₂P₂S₆.", "The values leave out spin–orbit coupling.", "The remaining notes are on the crystal's structure and ground state.", "The gap in r²SCAN+rVV10 is typically 20 to 30% too narrow, by our tests."], "caution": "The crystal's structure or ground state is in some doubt; see the notes after the results.", "values": {"powder_d_pm_per_V": 4.33, "largest_d_with_pump_and_harmonic_polarised_alike_pm_per_V": 10.4, "light_polarised_for_that_d": "along c", "d_pm_per_V": {"d33": 10.4, "d31": -1.64, "d32": 0.18}, "refractive_indices_for_light_polarised": {"along a": 2.488, "along b": 2.466, "along c": 2.504}, "miller_ratio_pm_per_V": 0.031}, "measured": ["Measured on SnO (P4/nmm): refractive index 2.78 (at 589 nm)."], "structure": {"cell": {"a": 5.343, "b": 5.617, "c": 5.07}, "sites": [["Sn", "4a", 0.0211, 0.2296, 0], ["O", "4a", 0.1267, 0.1008, 0.3729]], "relaxed_in": "r²SCAN+rVV10", "starting_structure": "a calculated one from the Alexandria database"}, "ground_state": {"method": "r²SCAN+rVV10", "program": "dft", "energy_above_hull_meV_per_atom": 59, "magnetic_order": "none"}, "notes_on_the_results": {"notes": ["Miller's ratio is the powder's d over the cube of the mean linear susceptibility. The run bounds its own numerical error at 0.01 pm/V in an entry of d.", "The remaining notes are on the crystal's structure and ground state.", "Another structure of this formula, a measured one (COD 1100021) in space group P4/nmm, lies 20 meV per atom below the crystal."]}, "run_times": {"this_property": ["r²SCAN DFPT Raman tensors and χ⁽²⁾ with their ground state (8 atoms, 100 k-points, 294-point k-mesh for the density and further k-points of its own for the field's response): 3.0 min on 16 vCPUs (Intel Xeon)."]}}